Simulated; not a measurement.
{"formula": "Ta3Mo13", "space_group": "Amm2", "property": "Bader charges", "method": {"name": "r²SCAN, with Bader's analysis of the density", "program": "our DFT code", "known_error": "In our tests on over 100 crystals, our DFT code's and VASP's mean charges of an element differed by 0.01 e in the median, and by about 0.3 e at most, in perchlorates, where our DFT code's match a calculation with all the electrons."}, "notes": ["Sites are numbered by element in the order of the structure's list, and are given only where an element's atoms differ by 0.05 e or more.", "A Bader charge is not an oxidation state: in a salt it's usually smaller, and in an alloy it also counts how the atoms share the space.", "Our own script averages the atoms' charges, and gives any maximum of the density on a bond between two like atoms of a non-metal or metalloid to those atoms.", "Electrons between the atoms, as in an electride, count as an atom's unless the density has a maximum there.", "The values leave out spin–orbit coupling."], "values": {"mean_charges_e": {"Ta": 0.52, "Mo": -0.12}, "charges_of_unlike_sites_e": {"Ta1": 0.48, "Ta2": 0.54, "Mo1": -0.15, "Mo2": -0.17, "Mo3": -0.12, "Mo4": -0.05, "Mo5": -0.17, "Mo6": -0.15, "Mo7": -0.1}, "mean_basin_volumes_Å3": {"Ta": 15.3, "Mo": 16.2}}, "structure": {"cell": {"a": 6.354, "b": 8.971, "c": 8.997}, "sites": [["Ta", "2a", 0, 0, 0], ["Ta", "4c", 0.2519, 0, 0.2568], ["Mo", "2a", 0, 0, 0.508], ["Mo", "2b", 0.5, 0, 0.0025], ["Mo", "2b", 0.5, 0, 0.5082], ["Mo", "4c", 0.2516, 0, 0.7527], ["Mo", "4d", 0, 0.2478, 0.7547], ["Mo", "4e", 0.5, 0.2471, 0.755], ["Mo", "8f", 0.2514, 0.2489, 0.5046]], "relaxed_in": "r²SCAN", "starting_structure": "a calculated one from the Alexandria database"}, "ground_state": {"method": "r²SCAN", "program": "our DFT code", "energy_above_hull_meV_per_atom": 18, "magnetic_order": "none"}, "notes_on_the_results": {"notes": ["The remaining notes are on the crystal's structure and ground state.", "Another structure of this formula, one from Alexandria in space group Amm2 too but with its atoms arranged differently, lies 8 meV per atom below the crystal."]}, "run_times": {"this_property": ["Our DFT code, r²SCAN single point with Bader charges (16 atoms, 360 k-points): 21 s on 16 vCPUs (AMD EPYC)."]}}